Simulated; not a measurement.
{"formula": "K2Zn(SeO4)2·6H2O", "space_group": "P2_1/c", "property": "refractive index and optical absorption", "method": {"name": "r²SCAN by independent particles, moved to HSE06's gap, without excitons, local fields, phonons or spin–orbit coupling", "program": "dft", "known_error": "In our tests on 54 crystals with direct gaps over 1.2 eV, it missed the refractive index measured below the gap by 3% on average, while Abbe numbers were about a quarter too high, and absorption near the edge was often only half the measured."}, "notes": ["The onsets share the error of HSE06's gap. In our tests on 19 crystals other than halides to which it gave over 6 eV, HSE06 missed the measured gap, mostly an edge of absorption, by 0.65 eV on average, and was usually too narrow.", "The remaining notes are on the crystal's structure and ground state.", "The gap in r²SCAN is typically 20 to 30% too narrow, by our tests."], "structure": {"cell": {"a": 6.278, "b": 12.307, "c": 9.134, "beta": 103.84}, "sites": [["K", "4e", 0.3407, 0.162, 0.6388], ["Zn", "2a", 0, 0, 0], ["H", "4e", 0.0049, 0.1884, 0.8592], ["H", "4e", 0.073, 0.5991, 0.7648], ["H", "4e", 0.0987, 0.123, 0.2517], ["H", "4e", 0.3175, 0.0833, 0.2132], ["H", "4e", 0.3342, 0.5558, 0.398], ["H", "4e", 0.3327, 0.6398, 0.5277], ["Se", "4e", 0.2761, 0.6333, 0.0856], ["O", "4e", 0.0325, 0.6741, 0.1038], ["O", "4e", 0.036, 0.1141, 0.8308], ["O", "4e", 0.1697, 0.1112, 0.1685], ["O", "4e", 0.254, 0.5679, 0.9261], ["O", "4e", 0.2936, 0.5647, 0.4948], ["O", "4e", 0.3908, 0.5517, 0.2256], ["O", "4e", 0.4392, 0.7391, 0.0904]], "relaxed_in": "r²SCAN", "starting_structure": "a measured one from the Crystallography Open Database"}, "values": {"refractive_index_at_long_wavelengths": 1.55, "electronic_permittivity": 2.39, "refractive_index_at_589_nm": 1.56, "refractive_index_at_589_nm_by_polarisation": {"perpendicular to the bc plane": 1.55, "along b": 1.56, "along c": 1.56}, "birefringence_at_long_wavelengths": 0.011, "birefringence_at_589_nm": 0.011, "abbe_number": 64, "onset_of_direct_absorption_at_1_per_μm_eV": 6.93, "onset_above_band_gap_eV": 0.87, "onset_of_direct_absorption_at_10_per_μm_eV": 7.39, "direct_absorption_at_589_nm_per_μm": 0, "efficiency_of_an_ideal_solar_cell_0.5_μm_thick_by_direct_absorption_percent": 0.0}, "measured": ["Measured: size of the birefringence 0.0214 (monoclinic Tutton's salt, single crystal, at 589 nm)."], "ground_state": {"method": "r²SCAN", "program": "dft", "energy_above_hull_meV_per_atom": 0, "magnetic_order": "none"}, "notes_on_the_results": {"notes": ["Every transition is moved up by 1.42 eV, which makes the least direct gap 6.08 eV, as in HSE06. The band gap in HSE06 is 6.05 eV, and without phonons nothing is absorbed between the two.", "The transition across r²SCAN's least direct gap, at Γ, is forbidden or nearly so: its Kane energy 2|p|²/m is under 0.01 eV. The first transition at that point whose mean Kane energy is 1 eV or more lies 1.16 eV higher.", "Direct absorption that is under 1 per μm, but can still matter in a thick piece, begins at the least direct gap of 6.08 eV.", "Some polarisation reaches 1 per μm at 6.85 eV, and at 7.14 eV all of them do, a spread of 0.29 eV. The first polarisation lies along b and the last at 23° from a, 90° apart.", "Up to 13 eV, the mean ε₂, smoothed by 0.1 eV, has peaks of 1.9 at 8.5 eV, 2.7 at 10.2 eV and 2.4 at 11.6 eV."]}, "run_times": {"this_property": ["HSE06 single point with band energies (62 atoms, 12 k-points, bands at 6 k-points): 37 s on 32 vCPUs (AMD EPYC).", "r²SCAN single point with independent-particle optics (62 atoms, 24 k-points, 317 bands, k·p interpolation between the k-points): 58 s on 16 vCPUs (AMD EPYC).", "r²SCAN single point with independent-particle optics (62 atoms, 24 k-points, 1 k-point for the optics, 105 empty bands): 33 s on 16 vCPUs (AMD EPYC).", "Together these used 44 vCPU-minutes."]}}